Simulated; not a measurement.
{"formula": "UCmO4", "space_group": "R-3m", "property": "relaxed structure and formation energy", "method": {"name": "r²SCAN+U (U = 1 eV on uranium)", "program": "dft", "known_error": "On oxides and halides of Ce and uranium in our tests, it missed measured formation enthalpies by 0.04 eV per atom on average."}, "notes": ["DFT took every step of the relaxation. No distortion of lower symmetry was looked for, except any that an order of spins or orbitals brings, so the crystal may be unstable against one.", "The values with spin–orbit coupling rest on a further run, with no atom moved and the spins started along c. All the others leave it out.", "The hull is built from a list of measured and predicted phases of these elements, in the same method. Most of those were relaxed by a learned potential and then loosely by DFT, which in a few left the potential's cell as it was.", "The energies of the metals with a U, and of O₂, F₂ and Cl₂, each have a shift that is fitted to measured formation enthalpies.", "The density takes Cm's mass number as 247.", "A label such as O1 counts that element's sites, in the structure's order.", "Nearly all the compounds of Cm from which the hull is built are copies of like elements' compounds, so a missing competing phase is likelier than usual.", "The moments on uranium are the spins alone, without the orbital moment, which opposes the spin and is usually as large or larger. The real moments on uranium, and their order, may be quite different, or they may vanish.", "Its gap is called direct or indirect in the zone of the magnetic cell, which is twice as large as the crystal's primitive cell and folds its bands.", "The formation energy isn't corrected for spin–orbit coupling.", "In our tests on UO₂, CeO₂ and CeF₃, the gap in r²SCAN+U was about 1 to 3 eV too narrow (against the measured gaps in Chen and Kaltsoyannis, J. Phys. Chem. C 126, 11426, 2022; Lukens et al., Chemical Science, 2023; and Itoh et al., Journal of Luminescence, 2009).", "With spin–orbit coupling a gap in r²SCAN+U is usually too narrow, so it needn't be nearer the real one than the gap without.", "r²SCAN+U can choose the wrong magnetic order, or give one to a crystal that really has none."], "caution": "Some of these results are doubtful; see the notes after them.", "structure": {"cell": {"a": 3.909, "c": 18.353}, "sites": [["U", "3a", 0, 0, 0], ["Cm", "3b", 0, 0, 0.5], ["O", "6c", 0, 0, 0.1165], ["O", "6c", 0, 0, 0.3665]], "relaxed_in": "r²SCAN+U (U = 1 eV on uranium)", "before_relaxation": {"source": "a guess, made by putting other elements into another crystal's structure, with its cell estimated from like compounds, by learned potentials and a fit to DFT's volumes", "space_group": "R-3m", "cell": {"a": 3.862, "c": 18.482}, "sites": [["U", "3a", 0, 0, 0], ["Cm", "3b", 0, 0, 0.5], ["O", "6c", 0, 0, 0.1166], ["O", "6c", 0, 0, 0.3678]]}}, "values": {"formation_energy_eV_per_atom": -3.656, "energy_above_hull_meV_per_atom": 0, "band_gap_eV": 1.36, "gap_is_direct": false, "least_direct_gap_eV": 1.52, "density_g_per_cm3": 11.26, "volume_Å3_per_atom": 13.49, "magnetic_order": "antiferromagnetic", "kind_of_order_is_decided_in_this_method": true, "net_moment_μB_per_formula_unit": 0.0, "band_gap_with_spin_orbit_eV": 1.11, "dimensions_of_bonding": 3, "is_polar": false, "nearest_neighbours_Å": {"U–O": 2.14, "Cm–O": 2.44}, "neighbours": {"U": "8 O (2 at 2.14 and 6 at 2.34 Å) [UO₈ cube]", "Cm": "8 O (6 at 2.44 and 2 at 2.45 Å) [CmO₈ cube]", "O1": "1 U at 2.14 Å and 3 Cm at 2.44 Å", "O2": "3 U at 2.34 Å and 1 Cm at 2.45 Å"}, "shortest_distances_of_other_pairs_Å": {"U–Cm": 3.8, "U–U": 3.91, "Cm–Cm": 3.91}, "lowest_mixture_of_other_formulas": [{"formula": "U2Cm3O10", "space_group": "P1", "share_of_atoms": 0.5, "formation_energy_eV_per_atom": -3.594, "structure_is_by_analogy": true}, {"formula": "U3Cm2O10", "space_group": "C2/m", "share_of_atoms": 0.5, "formation_energy_eV_per_atom": -3.635, "structure_is_by_analogy": true}], "energy_above_that_mixture_meV_per_atom": -41}, "notes_on_the_results": {"notes": ["Through its 8 O, U shares edges with 6 U and 6 Cm. Through its 8 O, Cm shares edges with 6 U and 6 Cm.", "The formation energy is relative to uranium's fitted energy, antiferromagnetic distorted double hcp Cm and O₂'s fitted energy.", "Another structure of this formula, one built by analogy with a form of SmPaO₄, in space group I4_1/amd, lies 49 meV per atom above the crystal.", "The relaxed crystal is itself among the listed phases, one built by analogy with a form of LaUO₄.", "Uranium and curium have no stable isotopes, so this crystal is radioactive.", "An order of the f orbitals strains the crystal by up to 2.0% and shifts atoms by up to 0.02 Å, which is averaged out in the structure that is given. Before that averaging, U has 8 O (2 at 2.14, 2 at 2.28 and 4 at 2.37 Å); Cm has 8 O (2 at 2.41 and 6 at 2.45 Å).", "Occupations of the f shells' natural orbitals, out of 1 for each spin, with U = 1 eV on uranium: U, majority 0.99, 0.27, 0.20, 0.12, 0.11, 0.07, 0.06 and minority 0.21, 0.15, 0.11, 0.10, 0.07, 0.06, 0.05. These 5f orbitals are found without spin–orbit coupling, which would mix them, so the real states are combinations of them.", "The electrons with a U may settle in several states, and this is the lowest that a search found in this cell. The orbitals with a U have less symmetry than the starting structure, and the atoms were free to follow. An order of f orbitals can distort a crystal far more here than it really does."]}, "run_times": {"relaxation_and_ground_state": ["r²SCAN+U single point, 20 runs (spin-polarised): from 15 s to 3.1 min (both of those: 6 atoms, 108 k-points) on 4 vCPUs (Intel Xeon), summing to 26 min.", "r²SCAN+U single point, 5 runs (spin-polarised): from 15 s (12 atoms, 120 k-points, light settings) to 89 s (12 atoms, 250 k-points) on 16 vCPUs, summing to 4.8 min.", "r²SCAN+U search for the lowest filling of the orbitals, 3 runs (spin-polarised, light settings): from 18 s (6 atoms, 32 k-points) to 55 s (6 atoms, 30 k-points) on 4 vCPUs (Intel Xeon), summing to 2.0 min.", "r²SCAN+U relaxation (6 atoms, 256 k-points, spin-polarised, 8 steps): 4.7 min on 4 vCPUs (Intel Xeon).", "r²SCAN+U relaxation, 4 runs (spin-polarised): from 36 s (6 atoms, 240 k-points, 9 steps) to 4.1 min (12 atoms, 250 k-points, 6 steps) on 16 vCPUs, summing to 8.4 min.", "r²SCAN+U single point with band energies, 2 runs (12 atoms, 250 k-points, spin-polarised): 19 s (bands at 37 k-points) and 1.7 min (bands at 203 k-points) on 16 vCPUs.", "r²SCAN+U single point with band energies (12 atoms, 36 k-points, bands at 13 k-points, spin-polarised): 59 s on 4 vCPUs (Intel Xeon).", "r²SCAN+U+SOC single point with band energies, 2 runs (12 atoms, 36 k-points): 44 s (bands at 13 k-points) and 3.2 min (with a search for the band edges over many further k-points) on 16 vCPUs (AMD EPYC).", "Together these used 7.3 vCPU-hours."]}}